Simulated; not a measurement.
{"formula": "BaMn2AsN2", "space_group": "P-1", "property": "orbital make-up of the electronic states", "method": {"name": "r²SCAN, with Löwdin's projections of the states", "program": "our DFT code", "known_error": "In our tests on 61 crystals, our DFT code and VASP agreed within 0.05 eV on a centre and 1 point on a share nine times in ten, but another choice of orbitals often changes a share by 10 to 60% of itself, and typically moves a centre by 0.1 eV, or by 0.3 for an early metal's d and 0.7 for a metal's p."}, "notes": ["Our DFT code projects the states on free atoms' orbitals, made orthogonal by Löwdin's method, and our own script averages over energy, so counts and shares are approximate.", "A shell's centre is the mean energy of the middle 80% of its filled states, over all its element's atoms, and its marks are the means around their 10% and 90% points. Its count includes its share of the bonds, so a formally empty shell has one too.", "What a shell has below the lowest energy that is counted, as in the 2s bands of N, O and F, is left out, so its count can be short.", "Energies are from the Fermi level, and states are counted down to −12 eV, or −17 for Ba 5p and As 4s. A shell may have gaps between its marks, so its centre is a mean and needn't be a level. Weight in a distant band can pull a mark far out, and the centre too.", "Densities of states are of both spins, and are converged to about 5%, except beside narrow peaks and in dips. Those at the Fermi level are averaged over about 0.1 eV, so beside a steep edge they take in its tail.", "The rest of the states lies in shells that aren't named, such as most elements' outer s, or in no orbital, as between the atoms. Most metals' empty p shells aren't projected on, so their neighbours' counts and shares take in part of that weight.", "The empty d shell of Ba is projected on for the shares, and not for the counts.", "The d shell of Ba is wide enough to take in part of the neighbours' states, so its weight at the Fermi level can be too high.", "These states are calculated without spin–orbit coupling, which would split Ba 5p.", "The remaining notes are on the crystal's structure and ground state.", "A non-collinear magnetic order, of which none was calculated, may be lower.", "r²SCAN can give a metal moments that are too large, or that the real one lacks, and can choose the wrong order."], "caution": "The crystal's structure or ground state is in some doubt; see the notes after the results.", "structure": {"cell": {"a": 5.216, "b": 6.658, "c": 7.314, "alpha": 108.97, "beta": 94.97, "gamma": 98.5}, "sites": [["Ba", "2i", 0.2477, 0.3077, 0.1604], ["Mn", "2i", 0.0655, 0.1369, 0.6766], ["Mn", "2i", 0.4336, 0.8686, 0.3103], ["As", "2i", 0.2318, 0.7971, 0.575], ["N", "2i", 0.1618, 0.8904, 0.1594], ["N", "2i", 0.3607, 0.3142, 0.7829]], "relaxed_in": "r²SCAN", "starting_structure": "a calculated one from the Alexandria database"}, "values": {"filled_shells": {"Ba 5p": {"electrons_per_atom": 6.0, "centre_eV": -13.25, "lower_mark_eV": -14.0, "upper_mark_eV": -12.7}, "Mn 3d": {"electrons_per_atom": 5.5, "centre_eV": -2.99, "lower_mark_eV": -5.2, "upper_mark_eV": -0.7}, "As 4s": {"electrons_per_atom": 1.7, "centre_eV": -11.26, "lower_mark_eV": -11.7, "upper_mark_eV": -7.9}, "As 4p": {"electrons_per_atom": 4.0, "centre_eV": -3.16, "lower_mark_eV": -4.8, "upper_mark_eV": -1.1}, "N 2p": {"electrons_per_atom": 4.1, "centre_eV": -4.05, "lower_mark_eV": -5.3, "upper_mark_eV": -1.7}}, "states_at_the_fermi_level_per_eV_per_atom": 0.095, "mean_states_per_eV_per_atom_in_ranges_from_the_fermi_level": {"−1.5 to 0 eV": 0.48, "−0.3 to 0 eV": 0.28, "0 to 0.3 eV": 0.14, "0 to 1.5 eV": 0.52}, "shares_at_the_fermi_level_percent": {"Mn 3d": 56, "As 4p": 19, "N 2p": 12, "Ba 5d": 6, "the rest": 6}, "states_at_the_fermi_level_per_eV_per_atom_of_its_element": {"Ba 5d": 0.037, "Mn 3d": 0.16, "As 4s": 0.001, "As 4p": 0.11, "N 2p": 0.035}}, "ground_state": {"method": "r²SCAN", "program": "our DFT code", "energy_above_hull_meV_per_atom": 187, "magnetic_order": "antiferromagnetic"}, "notes_on_the_results": {"notes": ["Within 1.5 eV of the Fermi level the density of states, per eV and atom and averaged over about 0.1 eV, is highest (1.08) at +1.25 eV. It stays above half of that from +0.68 to +1.38 eV. Within 1.5 eV of the Fermi level it is lowest (0.083) at +0.05 eV.", "The remaining notes are on the crystal's structure and ground state.", "The crystal's relaxation began in space group P2_1/m with 12 atoms in the primitive cell, and didn't keep that symmetry.", "The ground state's bands, in r²SCAN, touch or overlap only slightly, and that functional can close a real gap."]}, "run_times": {"this_property": ["Our DFT code, r²SCAN single point with density of states, 2 runs (24 atoms, 100 k-points, 720-point k-mesh for the density of states, spin-polarised): 3.7 to 4.0 min each on 16 vCPUs (AMD EPYC).", "Of these, the runs added for the analysis of the shells (methods run: r²SCAN) used 59 vCPU-minutes.", "Of these, the runs added for the analysis of the Fermi level (methods run: r²SCAN) used 65 vCPU-minutes.", "A calculation may also rest on runs that weren't added for it."]}}